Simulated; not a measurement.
{"formula": "Sc0.1In0.9NbO4", "space_group": "P2/c", "property": "random alloy", "of": {"alloy": "Sc1-xInxNbO4", "x": 0.9}, "method": {"name": "r²SCAN on a special quasirandom cell of 120 atoms, at 0 K and without the entropy of mixing; the gap is HSE06's without spin–orbit coupling, self-consistent on one k-point, plus what a dense mesh adds in the end members, and with degenerate band edges averaged", "program": "The DFT code, and icet 4.0 for the arrangement"}, "notes": ["A point with no name holds a band edge of an end member, and in the alloy may lie on a valley's slope.", "In our tests two codes' mixing energies differed by up to 1.3 meV per atom, which here would be 0.09 eV in the interaction parameter.", "The cell holds only 2 Sc atoms, so it is a rough stand-in for a random alloy, above all for the bowing.", "The distances are means over each shared site's 6 nearest atoms.", "Our list of phases has no other structure of this formula, so none was compared.", "Coordinates of k are in the reciprocal axes of the conventional cell."], "structure": {"cell": {"a": 4.855, "b": 5.787, "c": 5.147, "beta": 91.02}, "sites": [[{"Sc": 0.1, "In": 0.9}, "2e", 0, 0.1816, 0.25], ["Nb", "2f", 0.5, 0.679, 0.25], ["O", "4g", 0.24, 0.1183, 0.5979], ["O", "4g", 0.2847, 0.397, 0.0615]], "relaxed_in": "r²SCAN", "starting_structure": "one between the relaxed ScNbO4 and InNbO4, both begun in the structure of ScNbO4, which is a calculated one from the Materials Project"}, "values": {"band_gap_eV": 4.83, "band_gap_with_spin_orbit_eV": 4.83, "gap_type": "indirect", "valence_top_at": "near k = (0.31, 0, −0.26)", "conduction_bottom_at": "near k = (0.16, 0, 0.49)", "least_direct_gap_eV": 4.98, "gaps_to_the_conduction_edge_at_other_points_eV": {"zone-boundary point k = (0, 0.5, 0)": 4.89, "near k = (0.04, 0.5, −0.13)": 4.9, "near k = (0.23, 0, −0.4)": 4.94, "near k = (0.07, 0, −0.35)": 5.0, "near k = (0, 0.5, 0.33)": 5.01, "Γ": 5.08, "near k = (0.44, 0, 0.47)": 5.3}, "bowing_at_this_x_eV": 0.64, "end_members_gaps_in_this_structure_eV": {"ScNbO4": 5.13, "InNbO4": 4.81}, "mixing_energy_meV_per_atom": 0.9, "interaction_parameter_eV_per_shared_site": 0.061, "formation_energy_eV_per_atom": -2.594, "density_g_per_cm3": 6.08, "volume_Å3_per_atom": 12.05, "volume_above_vegards_law_percent": 0.0, "mean_nearest_neighbour_distances_Å": {"Sc–O": 2.13, "In–O": 2.17}}, "ground_state": {"method": "r²SCAN", "program": "dft", "energy_above_hull_meV_per_atom": 1}, "notes_on_the_results": {"notes": ["The bowing is of the gap from near k = (0.31, 0, −0.26) to near k = (0.16, 0, 0.49), which is 5.58 eV in ScNbO4 and 4.81 in InNbO4.", "The structure is the supercell's average, in ScNbO4's symmetry, and the atoms lie up to 0.05 Å from its sites. A learned potential took the relaxation's first steps, and DFT finished it.", "The formation energy is relative to tetragonal In, hcp Sc (ferromagnetic in r²SCAN, unlike the real metal; the moments lower it by about 40 meV per atom), bcc Nb and O₂ molecules."], "on_the_method": {"known_error": "In our tests on 35 oxides of early transition metals to which it gave over 4 eV, HSE06's gap was always wider than the measured one, mostly an edge of absorption, by 1.0 eV on average."}}, "run_times": {"this_property": ["r²SCAN single point, 7 runs (12 atoms): from 6 s (80 k-points) to 13 s (256 k-points) on 4 vCPUs, summing to 67 s.", "r²SCAN relaxation, 4 runs (12 atoms): from 8 s (48 k-points, 2 steps) to 13 s (72 k-points, 7 steps) on 4 vCPUs, summing to 43 s.", "r²SCAN relaxation (120 atoms, 2×2×2 k-mesh, 5 steps): 84 s on 16 vCPUs (AMD EPYC).", "r²SCAN single point with band energies, 7 runs (12 atoms): from 5 s (10 k-points, bands at 13 k-points) to 14 s (72 k-points, bands at 31 k-points) on 4 vCPUs, summing to 64 s.", "r²SCAN single point with band energies, 2 runs: 8 s (12 atoms, 72 k-points, bands at 149 k-points) and 52 s (120 atoms, 1 k-point, bands at 13 k-points) on 16 vCPUs (AMD EPYC).", "The learned potential PET-MAD, first guess at the structure, which DFT may not use (12 atoms): 18 s on 4 vCPUs (AMD EPYC).", "The learned potential PET-MAD, relaxations of the shaken end members, with the choice of their supercell (120 atoms): 76 s on 4 vCPUs (AMD EPYC).", "HSE06 single point with band energies, 4 runs (12 atoms, bands at 13 k-points): from 16 s (36 k-points) to 30 s (10 k-points) on 16 vCPUs (AMD EPYC), summing to 98 s.", "icet and the learned potential PET-MAD, search for a special quasirandom structure, and its relaxation to start DFT from (120 atoms): 57 s on 4 vCPUs (AMD EPYC).", "r²SCAN+SOC single point with band energies, 2 runs (12 atoms, 10 k-points, bands at 13 k-points): 10 to 11 s each on 4 vCPUs (AMD EPYC).", "HSE06 single point with unfolded bands (120 atoms, 1 k-point, bands at 12 k-points): 80 min on 16 vCPUs (AMD EPYC).", "Together these used 23 vCPU-hours.", "Its runs, timed or not, include those on its pure end members."]}}